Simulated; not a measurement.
{"formula": "C10H14B2Cl4N2O4Pt", "space_group": "P-1", "property": "orbital make-up of the electronic states", "method": {"name": "r²SCAN+rVV10, with Löwdin's projections of the states", "program": "our DFT code", "known_error": "In our tests on 61 crystals, our DFT code and VASP agreed within 0.05 eV on a centre and 1 point on a share nine times in ten, but another choice of orbitals often changes a share by 10 to 60% of itself, and typically moves a centre by 0.1 eV, or by 0.3 for an early metal's d and 0.7 for a metal's p."}, "notes": ["Our DFT code projects the states on free atoms' orbitals, made orthogonal by Löwdin's method, and our own script averages over energy, so counts and shares are approximate.", "A shell's centre is the mean energy of the middle 80% of its filled states, over all its element's atoms, and its marks are the means around their 10% and 90% points. Its count includes its share of the bonds, so a formally empty shell has one too.", "Energies are from the valence-band top, and states are counted down to −12 eV. A shell may have gaps between its marks, so its centre is a mean and needn't be a level. Weight in a distant band can pull a mark far out, and the centre too.", "The shares of the highest filled and the lowest empty state are means over any states that are degenerate with them. Those within 0.3 eV can differ, since a flatter band nearby can outweigh that state.", "The rest of the states lies in shells that aren't named, such as most elements' outer s, or in no orbital, as between the atoms. Most metals' empty p shells aren't projected on, so their neighbours' counts and shares take in part of that weight.", "These states are calculated without spin–orbit coupling, which would split Pt 5d.", "The remaining notes are on the crystal's structure and ground state.", "In a crystal of molecules, the gap in r²SCAN+rVV10 was typically 35 to 45% narrower than by G₀W₀ in our tests.", "With spin–orbit coupling a gap in r²SCAN+rVV10 is usually too narrow, so it needn't be nearer the real one than the gap without."], "caution": "Some of these results are doubtful; see the notes after them.", "values": {"filled_shells": {"N 2p": {"electrons_per_atom": 3.3, "centre_eV": -7.31, "lower_mark_eV": -11.5, "upper_mark_eV": -3.1}, "H 1s": {"electrons_per_atom": 0.6, "centre_eV": -6.99, "lower_mark_eV": -10.7, "upper_mark_eV": -3.9}, "Pt 5d": {"electrons_per_atom": 8.6, "centre_eV": -1.5, "lower_mark_eV": -4.6, "upper_mark_eV": -0.1}, "B 2p": {"electrons_per_atom": 1.3, "centre_eV": -5.39, "lower_mark_eV": -8.9, "upper_mark_eV": -3.4}, "C 2p": {"electrons_per_atom": 2.8, "centre_eV": -5.46, "lower_mark_eV": -10.2, "upper_mark_eV": -2.2}, "O 2p": {"electrons_per_atom": 4.9, "centre_eV": -4.67, "lower_mark_eV": -8.7, "upper_mark_eV": -2.4}, "Cl 3p": {"electrons_per_atom": 5.5, "centre_eV": -2.51, "lower_mark_eV": -4.7, "upper_mark_eV": -0.7}}, "shares_within_0.3_eV_of_the_valence_band_top_percent": {"Pt 5d": 60, "Cl 3p": 37, "C 2p": 1, "the rest": 1}, "shares_within_0.3_eV_of_the_conduction_band_bottom_percent": {"C 2p": 63, "N 2p": 17, "Pt 5d": 6, "Cl 3p": 6, "B 2p": 2, "O 2p": 1, "the rest": 4}, "shares_of_the_highest_filled_state_percent": {"Pt 5d": 60, "Cl 3p": 38, "O 2p": 1, "the rest": 1}, "shares_of_the_lowest_empty_state_percent": {"C 2p": 58, "N 2p": 14, "Pt 5d": 10, "Cl 3p": 8, "B 2p": 3, "O 2p": 2, "the rest": 5}}, "structure": {"cell": {"a": 6.846, "b": 7.847, "c": 8.264, "alpha": 70.7, "beta": 78.78, "gamma": 81.93}, "sites": [["N", "2i", 0.4266, 0.8, 0.3702], ["H", "2i", 0.0755, 0.6223, 0.1657], ["H", "2i", 0.1626, 0.6765, 0.4458], ["H", "2i", 0.1581, 0.3079, 0.039], ["H", "2i", 0.2086, 0.2295, 0.4064], ["H", "2i", 0.3067, 0.0798, 0.7027], ["H", "2i", 0.3912, 0.8579, 0.247], ["H", "2i", 0.4445, 0.4298, 0.1773], ["Pt", "1a", 0, 0, 0], ["B", "2i", 0.1854, 0.4784, 0.7963], ["C", "2i", 0.297, 0.6913, 0.4891], ["C", "2i", 0.3376, 0.6054, 0.656], ["C", "2i", 0.3493, 0.2527, 0.4333], ["C", "2i", 0.3995, 0.1696, 0.5966], ["C", "2i", 0.4815, 0.3646, 0.3067], ["O", "2i", 0.0158, 0.4567, 0.7448], ["O", "2i", 0.2404, 0.3999, 0.9552], ["Cl", "2i", 0.0302, 0.0698, 0.244], ["Cl", "2i", 0.3045, 0.8307, 0.0112]], "relaxed_in": "r²SCAN+rVV10", "starting_structure": "a measured one from the Crystallography Open Database"}, "ground_state": {"method": "r²SCAN+rVV10", "program": "our DFT code", "energy_above_hull_meV_per_atom": 191, "magnetic_order": "none"}, "notes_on_the_results": {"notes": ["What a shell has below the lowest energy that is counted, as in the 2s bands of N, O and F, is left out, so its count can be short. That limit may run through a band here, so the marks and centres of N 2p, H 1s and C 2p may depend on it.", "The remaining notes are on the crystal's structure and ground state.", "Its volume ends 5% smaller than in the measured structure from which it began. The calculation leaves out thermal and zero-point expansion."]}, "run_times": {"this_property": ["Our DFT code, r²SCAN+rVV10 single point with density of states (37 atoms, 4×4×4 k-mesh, 576-point k-mesh for the density of states): 79 s on 16 vCPUs (AMD EPYC)."]}}